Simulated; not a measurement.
{"formula": "In3PaF8", "space_group": "Pm-3m", "property": "Bader charges", "method": {"name": "r²SCAN, with Bader's analysis of the density", "program": "our DFT code", "known_error": "In our tests on over 100 crystals, our DFT code's and VASP's mean charges of an element differed by 0.01 e in the median, and by about 0.3 e at most, in perchlorates, where our DFT code's match a calculation with all the electrons."}, "notes": ["A Bader charge is not an oxidation state: in a salt it's usually smaller, and in an alloy it also counts how the atoms share the space.", "Our own script averages the atoms' charges, and gives any maximum of the density on a bond between two like atoms of a non-metal or metalloid to those atoms.", "The values leave out spin–orbit coupling.", "The remaining notes are on the crystal's structure and ground state.", "Few compounds of Pa have been made, so a missing competing phase is likelier than usual.", "Where empty 5f levels set the gap, that in r²SCAN can be far narrower than a hybrid functional's, and we haven't tested it against measurement.", "With spin–orbit coupling a gap in r²SCAN is usually too narrow, so it needn't be nearer the real one than the gap without."], "structure": {"cell": {"a": 6.091}, "sites": [["In", "3c", 0, 0.5, 0.5], ["Pa", "1a", 0, 0, 0], ["F", "8g", 0.2105, 0.2105, 0.2105]], "relaxed_in": "r²SCAN", "starting_structure": "a calculated one from the Alexandria database"}, "values": {"mean_charges_e": {"In": 0.98, "Pa": 3.25, "F": -0.77}, "mean_basin_volumes_Å3": {"In": 28.4, "Pa": 15.0, "F": 15.3}}, "ground_state": {"method": "r²SCAN", "program": "our DFT code", "energy_above_hull_meV_per_atom": 67, "magnetic_order": "none"}, "run_times": {"this_property": ["Our DFT code, r²SCAN single point with Bader charges (12 atoms, 256 k-points): 14 s on 4 vCPUs (Intel Xeon)."]}}